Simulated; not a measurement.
{"formula": "Mg3HgO4", "space_group": "Pmn2_1", "property": "orbital make-up of the electronic states", "method": {"name": "r²SCAN, with Löwdin's projections of the states", "program": "our DFT code", "known_error": "In our tests on 61 crystals, our DFT code and VASP agreed within 0.05 eV on a centre and 1 point on a share nine times in ten, but another choice of orbitals often changes a share by 10 to 60% of itself, and typically moves a centre by 0.1 eV, or by 0.3 for an early metal's d and 0.7 for a metal's p."}, "notes": ["Our DFT code projects the states on free atoms' orbitals, made orthogonal by Löwdin's method, and our own script averages over energy, so counts and shares are approximate.", "A shell's centre is the mean energy of the middle 80% of its filled states, over all its element's atoms, and its marks are the means around their 10% and 90% points. Its count includes its share of the bonds, so a formally empty shell has one too.", "What a shell has below the lowest energy that is counted, as in the 2s bands of N, O and F, is left out, so its count can be short.", "Energies are from the valence-band top, and states are counted down to −12 eV, or −17 for Hg 5d. A shell may have gaps between its marks, so its centre is a mean and needn't be a level. Weight in a distant band can pull a mark far out, and the centre too.", "The shares of the highest filled and the lowest empty state are means over any states that are degenerate with them. Those within 0.3 eV can differ, since a flatter band nearby can outweigh that state.", "These states are calculated without spin–orbit coupling, which would split Hg 5d.", "The remaining notes are on the crystal's structure and ground state.", "The gap in r²SCAN is typically 20 to 30% too narrow, by our tests."], "caution": "Some of these results are doubtful; see the notes after them.", "structure": {"cell": {"a": 6.709, "b": 5.802, "c": 5.372}, "sites": [["Mg", "2a", 0, 0.1748, 0], ["Mg", "4b", 0.2488, 0.6645, 0.9991], ["Hg", "2a", 0, 0.8349, 0.4976], ["O", "2a", 0, 0.2065, 0.3661], ["O", "2a", 0, 0.8409, 0.9268], ["O", "4b", 0.225, 0.3499, 0.8647]], "relaxed_in": "r²SCAN", "starting_structure": "a calculated one from the Alexandria database"}, "values": {"filled_shells": {"Hg 5d": {"electrons_per_atom": 9.9, "centre_eV": -4.85, "lower_mark_eV": -5.3, "upper_mark_eV": -1.9}, "O 2p": {"electrons_per_atom": 5.4, "centre_eV": -1.67, "lower_mark_eV": -3.9, "upper_mark_eV": -0.4}}, "shares_within_0.3_eV_of_the_valence_band_top_percent": {"O 2p": 83, "Hg 5d": 14, "the rest": 3}, "shares_within_0.3_eV_of_the_conduction_band_bottom_percent": {"O 2p": 24, "the rest": 76}, "shares_of_the_highest_filled_state_percent": {"O 2p": 83, "Hg 5d": 15, "the rest": 3}, "shares_of_the_lowest_empty_state_percent": {"O 2p": 20, "the rest": 80}}, "ground_state": {"method": "r²SCAN", "program": "our DFT code", "energy_above_hull_meV_per_atom": 128, "magnetic_order": "none"}, "notes_on_the_results": {"notes": ["The rest of the states lies in shells that aren't named, such as most elements' outer s, or in no orbital, as between the atoms. At the conduction-band bottom it is so large that the named shells are a poor description. Most metals' empty p shells aren't projected on, so their neighbours' counts and shares take in part of that weight."]}, "run_times": {"this_property": ["Our DFT code, r²SCAN single point with density of states (16 atoms, 100 k-points, 990-point k-mesh for the density of states): 34 s on 16 vCPUs (AMD EPYC)."]}}